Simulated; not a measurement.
{"formula": "KSnMoF6", "space_group": "P3", "property": "electric field gradients and quadrupole couplings", "method": {"name": "r²SCAN+U (U = 2.7 eV on Mo)", "program": "dft", "known_error": "In our tests on 74 crystals, none a known magnet or with a U, 83 quadrupole couplings lay typically 10% from the measured ones, but small ones can be far off, and in four salts with nearly degenerate d orbitals Fe's Mössbauer splittings were mostly 1.6 to 3 times too large."}, "notes": ["The gradients are for atoms at rest. Vzz is the tensor's principal value of largest size. A coupling is the size of eQVzz/h, for the isotope's tabulated quadrupole moment Q (Stone, IAEA, INDC(NDS)-0833, 2021). A site's number counts its element's sites in the structure's order.", "Spin–orbit coupling is left out, which can move the gradients at and beside Sn. In our tests it moved some heavy elements' by next to nothing, and Bi's in Bi₂Se₃ by over half.", "The gradients are those of the magnetic state, whose order, uneven filling of the orbitals or slight distortion can give a site a gradient or an asymmetry that the structure's symmetry forbids. Where it makes a site's atoms differ, the largest is given. An NQR line leaves out the hyperfine field of that order, which would split it.", "The remaining notes are on the crystal's structure and ground state.", "The gap in r²SCAN+U may be too narrow, but a U on Mo or W can also open a gap in a crystal that is really a metal.", "r²SCAN+U can choose the wrong magnetic order, or give one to a crystal that really has none."], "structure": {"cell": {"a": 6.018, "c": 4.458}, "sites": [["K", "1a", 0, 0, 0], ["Sn", "1b", "1/3", "2/3", 0.4632], ["Mo", "1c", "2/3", "1/3", 0.337], ["F", "3d", 0.0251, 0.5731, 0.1268], ["F", "3d", 0.3349, 0.0994, 0.5558]], "relaxed_in": "r²SCAN+U (U = 2.7 eV on Mo)", "starting_structure": "a calculated one from the Alexandria database"}, "values": {"sites": {"K": {"Vzz_1e21_V_per_m2": -0.55, "asymmetry": 0.0, "Vzz_axis": "along c", "isotope": "39K", "quadrupole_coupling_size_MHz": 0.806, "highest_NQR_line_MHz": 0.403}, "Sn": {"Vzz_1e21_V_per_m2": -13.0, "asymmetry": 0.0}, "Mo": {"Vzz_1e21_V_per_m2": 4.3, "asymmetry": 0.0, "isotope": "95Mo", "quadrupole_coupling_size_MHz": 2.29, "highest_NQR_line_MHz": 0.687}, "F1": {"Vzz_1e21_V_per_m2": 6.75, "asymmetry": 0.78}, "F2": {"Vzz_1e21_V_per_m2": 7.31, "asymmetry": 0.4}}}, "ground_state": {"method": "r²SCAN+U", "program": "dft", "energy_above_hull_meV_per_atom": 30, "magnetic_order": "antiferromagnetic"}, "run_times": {"this_property": ["r²SCAN+U single point with electric field gradients (18 atoms, 144 k-points, spin-polarised): 32 s on 16 vCPUs (Intel Xeon)."]}}